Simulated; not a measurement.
{"formula": "BAs", "crystal": "BAs", "space_group": "F-43m", "property": "how much a point defect lowers the lattice thermal conductivity", "of": {"defect": "N on As's site", "site": "4c (0.25, 0.25, 0.25)", "charge": 0, "unpaired_electrons": 0, "guest's_distance_from_that_site_in_r²SCAN_Å": 0.0, "masses_amu": {"N": 14.0, "As": 74.9}, "1e20_per_cm3_as_percent_of_the_atoms": 0.14}, "series": ["Defects on As's site in BAs, at a charge of 0, as scatterers of heat", "N on As's site in BAs, at each charge, as a scatterer of heat", "N on As's site in different crystals, at a charge of 0, as a scatterer of heat"], "method": {"programs": "VASP 6.6.1 for the forces, phono3py 4.13 for three-phonon scattering and the Boltzmann equation, FourPhonon 1.3 for four-phonon scattering, and our own scripts for the sum over the three lowest branches, isotope scattering (by Tamura's formula), relaxations, force constants and T-matrix", "steps": ["The defect's spin and starting structure were taken from a separate search of ours in VASP, among several structures.", "It was relaxed in r²SCAN in supercells of 64 and 216 sites, and from r²SCAN's structure in HSE06 and in PBEsol in 64, each at that method's own lattice constants. Since one k-point can distort a defect in the small supercell, r²SCAN relaxed it there with 4 symmetric ones, and the force that one alone then leaves was taken out of the other two methods' relaxations. Its distances and stretching constants are given for the large supercell in r²SCAN, and for the small one in the other two.", "In each of those, force constants were calculated for the guest and its first neighbours, and for any far-moved or spin-bearing atoms and their neighbours, by moves of ±0.02 Å, with symmetry used for equivalent atoms. In r²SCAN's small supercell that was done for the nearest 17 atoms, out to about the second neighbours, and every method takes the outer ones' part from there. HSE06 and PBEsol take the change from the small supercell to the large one from r²SCAN. Further out, to about 9 Å, the change in the force constants comes from the defect's strain and the pure crystal's third-order constants.", "Each phonon's rate of scattering is the T-matrix's, which holds to all orders for one defect in an endless crystal (after Mingo and others, 2010). It's averaged over the defect's orientations, multiplied by the concentration, and added to the phonon's other rates. A rate that is given for a frequency is a weighted mean over the phonons within about 12% of it, each scaled to it as the fourth power (or within about 20% and as the square, for the pure crystal's). So near a sharp resonance it can be far from the rate at that very frequency. Mass and bonds interfere, so their separate parts don't add up to the whole. A resonance here is a frequency at which one scattering channel's phase shift rises through an odd multiple of π/2, where that channel scatters as strongly as it can. It may be sharp or very broad, and is counted only if the shift goes on by at least 0.1π before it falls back. The shifts are found with the crystal's spectrum smoothed over about 0.2% of its highest frequency, so a resonance that needs a sharper feature of that spectrum, such as a flat band's edge, isn't counted. In 200 tests on coarser grids of frequencies and wavevectors, 96% gave the same result within 3%. In the others the lowest resonance moved by up to 60%, or was found on only one grid.", "The pure crystal was relaxed in each method, at 0 K and with no thermal expansion. HSE06's was relaxed in r²SCAN with the hybrid's change in the forces and stress added, as found in a supercell of 64 atoms.", "Its harmonic force constants come from moving each atom by ±0.02 Å, in r²SCAN in a supercell of 216 atoms. HSE06's and PBEsol's are those, plus the method's own difference from r²SCAN in 64 atoms. Each supercell has one k-point, away from Γ, and a cutoff of 420 eV. The dipoles' long-range part has VASP's Born charges in PBEsol, and the electronic permittivity in r²SCAN from our DFT code.", "Its third- and fourth-order constants were fitted to the forces in small, randomly shaken supercells, in r²SCAN and in PBEsol. HSE06 has no fit of its own. It takes r²SCAN's, with the third order multiplied by 1.04, the ratio of the two methods' cubic forces in one shaken supercell.", "The conductivity is the lattice's alone, with three-phonon, four-phonon and natural isotope scattering, and is a mean over directions unless one is named. Relaxation times were summed over a mesh of 29,791 wavevectors, except in the three lowest branches, which our own script summed over 6,000 distinct ones that crowd towards Γ. There the three- and four-phonon rates are interpolated, with the three-phonon ones near Γ calculated on meshes two and four times as fine. For longer waves than were calculated, both are taken to fall as the square of the frequency. What the full solution of the Boltzmann equation adds to the relaxation times' result was taken from a mesh of 9,261 wavevectors, and the tunnelling between branches was added."], "known_error": "This method missed our pass mark against measurements at 300 K. For 11 impurities that give few free carriers, r²SCAN's added thermal resistivity is typically off by a factor of 1.6, either way, where the mark was 1.5. The worst three are off by 2.5 to 3, and the conductivity itself typically by 22%. Of 21 pairs of their samples that differ clearly, 15 are in the right order. A twelfth impurity gave no result. The change in the force constants is cut off beyond the nearest atoms, in every method alike. Against r²SCAN's own forces for a frozen sound wave, on ten dopants, that put the bonds' part of the scattering off by about 10% in the middle of the acoustic band, and by a typical factor of 1.5 (2.7 at worst) at the lowest frequencies tested, either way. Against published calculations of 12 defects, r²SCAN's added resistivity is within 40% for nine. For three shallow dopants it's about two to four times smaller than theirs, which we haven't explained."}, "results": {"r²SCAN": {"mean_conductivity_at_300_K_W_per_m_K": {"pure": 1450, "1e17 per cm³": 1420, "1e18 per cm³": 1260, "1e19 per cm³": 671, "1e20 per cm³": 209, "1e21 per cm³": 73.0}, "defects_per_cm3_that_lower_it_by": {"a tenth": 7.5e+17, "half": 8.4e+18}, "with_1e20_defects_per_cm3": {"fall_at_300_K_percent": 86, "added_thermal_resistivity_at_300_K_m_K_per_kW": 4.1, "conductivity_at_300_K_with_part_of_the_scattering_W_per_m_K": {"the change of mass alone": 222, "the change of the bonds alone": 271}, "other_conductivities_W_per_m_K": {"at 200 K": {"pure": 2620, "with_defects": 287}, "at 400 K": {"pure": 882, "with_defects": 174}, "at 600 K": {"pure": 435, "with_defects": 134}, "with boundaries that limit free paths to 20 nm, at 300 K": {"pure": 24.7, "with_defects": 19.4}, "with boundaries that limit free paths to 100 nm, at 300 K": {"pure": 111, "with_defects": 55.9}, "with boundaries that limit free paths to 1000 nm, at 300 K": {"pure": 617, "with_defects": 131}}, "below_which_half_of_the_heat_is_carried_by_relaxation_times_at_300_K": {"frequency_THz": {"pure": 5.7}, "free_path_nm": {"pure": 870}}, "mean_scattering_rates_of_phonons_at_300_K_per_ns": {"1.5 THz": {"by_the_defects": 0.15, "by_their_bonds_alone": 0.028, "in_the_pure_crystal": 3.8}, "2 THz": {"by_the_defects": 0.45, "by_their_mass_alone": 0.42, "by_their_bonds_alone": 0.09, "in_the_pure_crystal": 7.9}, "3 THz": {"by_the_defects": 2.0, "by_their_mass_alone": 2.0, "by_their_bonds_alone": 0.63, "in_the_pure_crystal": 8.1}, "4 THz": {"by_the_defects": 8.1, "by_their_mass_alone": 6.7, "by_their_bonds_alone": 3.3, "in_the_pure_crystal": 4.7}, "6 THz": {"by_the_defects": 49, "by_their_mass_alone": 38, "by_their_bonds_alone": 32, "in_the_pure_crystal": 3.8}, "8 THz": {"by_their_mass_alone": 61, "by_their_bonds_alone": 76, "in_the_pure_crystal": 9.2}}}, "lowest_resonance": "none up to 8.8 THz, below which over 90% of the pure crystal's heat is carried", "the_guest's_neighbours": [{"to": "4 B", "stretching_constant_eV_per_Å2": 2.0}], "As's_neighbours_in_the_pure_crystal": [{"to": "4 B", "distance_Å": 2.07, "stretching_constant_eV_per_Å2": 8.2}], "principal_stiffnesses_against_moving_that_atom_alone_eV_per_Å2": {"N": [16.0, 16.0, 16.0], "As in the pure crystal": [20.2, 20.2, 20.2]}}, "HSE06": {"mean_conductivity_at_300_K_W_per_m_K": {"pure": 1620, "1e17 per cm³": 1590, "1e18 per cm³": 1390, "1e19 per cm³": 722, "1e20 per cm³": 226, "1e21 per cm³": 78.9}, "defects_per_cm3_that_lower_it_by": {"a tenth": 6.8e+17, "half": 7.7e+18}, "with_1e20_defects_per_cm3": {"fall_at_300_K_percent": 86, "added_thermal_resistivity_at_300_K_m_K_per_kW": 3.8, "conductivity_at_300_K_with_part_of_the_scattering_W_per_m_K": {"the change of mass alone": 235, "the change of the bonds alone": 304}, "other_conductivities_W_per_m_K": {"at 200 K": {"pure": 2810, "with_defects": 312}, "at 400 K": {"pure": 1010, "with_defects": 187}, "at 600 K": {"pure": 505, "with_defects": 146}, "with boundaries that limit free paths to 20 nm, at 300 K": {"pure": 25.3, "with_defects": 19.9}, "with boundaries that limit free paths to 100 nm, at 300 K": {"pure": 114, "with_defects": 58.1}, "with boundaries that limit free paths to 1000 nm, at 300 K": {"pure": 657, "with_defects": 139}}, "below_which_half_of_the_heat_is_carried_by_relaxation_times_at_300_K": {"frequency_THz": {"pure": 5.8}, "free_path_nm": {"pure": 960}}, "mean_scattering_rates_of_phonons_at_300_K_per_ns": {"1.5 THz": {"by_their_mass_alone": 0.13, "in_the_pure_crystal": 3.2}, "3 THz": {"by_their_mass_alone": 1.9, "in_the_pure_crystal": 7.6}, "4 THz": {"by_their_mass_alone": 6.4, "in_the_pure_crystal": 4.7}, "6 THz": {"by_their_mass_alone": 36, "in_the_pure_crystal": 3.5}, "8 THz": {"by_their_mass_alone": 65, "in_the_pure_crystal": 8.4}}}, "lowest_resonance": "none up to 8.9 THz, below which over 90% of the pure crystal's heat is carried", "the_guest's_neighbours": [{"to": "4 B"}], "As's_neighbours_in_the_pure_crystal": [{"to": "4 B", "distance_Å": 2.06, "stretching_constant_eV_per_Å2": 8.9}], "principal_stiffnesses_against_moving_that_atom_alone_eV_per_Å2": {"N": [17.9, 17.9, 17.9], "As in the pure crystal": [21.1, 21.1, 21.1]}}, "PBEsol": {"mean_conductivity_at_300_K_W_per_m_K": {"pure": 1250, "1e17 per cm³": 1230, "1e18 per cm³": 1110, "1e19 per cm³": 624, "1e20 per cm³": 207, "1e21 per cm³": 74.1}, "defects_per_cm3_that_lower_it_by": {"a tenth": 8.7e+17, "half": 1e+19}, "with_1e20_defects_per_cm3": {"fall_at_300_K_percent": 83, "added_thermal_resistivity_at_300_K_m_K_per_kW": 4.0, "conductivity_at_300_K_with_part_of_the_scattering_W_per_m_K": {"the change of mass alone": 218, "the change of the bonds alone": 274}, "other_conductivities_W_per_m_K": {"at 200 K": {"pure": 2250, "with_defects": 289}, "at 400 K": {"pure": 770, "with_defects": 170}, "at 600 K": {"pure": 382, "with_defects": 130}, "with boundaries that limit free paths to 20 nm, at 300 K": {"pure": 24.3, "with_defects": 19.0}, "with boundaries that limit free paths to 100 nm, at 300 K": {"pure": 108, "with_defects": 54.5}, "with boundaries that limit free paths to 1000 nm, at 300 K": {"pure": 569, "with_defects": 127}}, "below_which_half_of_the_heat_is_carried_by_relaxation_times_at_300_K": {"frequency_THz": {"pure": 5.4}, "free_path_nm": {"pure": 840}}, "mean_scattering_rates_of_phonons_at_300_K_per_ns": {"1.5 THz": {"by_the_defects": 0.16, "by_their_mass_alone": 0.15, "by_their_bonds_alone": 0.026, "in_the_pure_crystal": 3.5}, "2 THz": {"by_the_defects": 0.47, "by_their_mass_alone": 0.47, "by_their_bonds_alone": 0.086, "in_the_pure_crystal": 7.3}, "3 THz": {"by_the_defects": 2.2, "by_their_mass_alone": 2.3, "by_their_bonds_alone": 0.73, "in_the_pure_crystal": 6.9}, "4 THz": {"by_the_defects": 11, "by_their_mass_alone": 8.6, "by_their_bonds_alone": 4.4, "in_the_pure_crystal": 4.9}, "6 THz": {"by_the_defects": 60, "by_their_mass_alone": 48, "by_their_bonds_alone": 33, "in_the_pure_crystal": 4.0}, "8 THz": {"by_the_defects": 66, "by_their_mass_alone": 52, "by_their_bonds_alone": 70, "in_the_pure_crystal": 11}}}, "lowest_resonance": "none up to 8.4 THz, below which over 90% of the pure crystal's heat is carried", "the_guest's_neighbours": [{"to": "4 B"}], "As's_neighbours_in_the_pure_crystal": [{"to": "4 B", "distance_Å": 2.07, "stretching_constant_eV_per_Å2": 8.4}], "principal_stiffnesses_against_moving_that_atom_alone_eV_per_Å2": {"N": [16.6, 16.6, 16.6], "As in the pure crystal": [19.5, 19.5, 19.5]}}}, "structure": {"host": {"cell_in_Å": {"r²SCAN": {"a": 4.787}, "HSE06": {"a": 4.768}, "PBEsol": {"a": 4.778}}, "sites_in_r²SCAN": [["B", "4a", 0.0, 0.0, 0.0], ["As", "4c", 0.25, 0.25, 0.25]], "starting_structure": "a measured one from the Crystallography Open Database"}, "the_guest's_place_in_r²SCAN_as_fractions_of_the_cell": [0.25, 0.25, 0.25], "nearby_atoms_in_r²SCAN_in_Å_from_the_guest_with_x_along_a_and_y_in_the_plane_of_a_and_b": [["N", 0.0, 0.0, 0.0], ["B", -0.99, -0.99, -1.0], ["B", 1.0, -0.99, 0.99], ["B", -0.99, 1.0, 0.99], ["B", 1.0, 1.0, -1.0], ["As", 2.33, 2.33, 0.02], ["As", -2.33, -2.33, 0.02], ["As", -2.33, 0.02, -2.33], ["As", -0.02, 2.33, -2.33], ["As", 2.33, 0.02, 2.33], ["As", -0.02, -2.33, 2.33], ["As", 2.33, -2.33, -0.02], ["As", 0.02, -2.33, -2.33], ["As", 2.33, -0.02, -2.33], ["As", -2.33, 2.33, -0.02], ["As", -2.33, -0.02, 2.33], ["As", 0.02, 2.33, 2.33]]}, "notes": {"on all the methods": ["These values are for this defect alone, spread at random, with no clusters or precipitates. The higher concentrations may be far more than the crystal can dissolve.", "Spin–orbit coupling is left out.", "In r²SCAN, the added resistivity at 1e20 per cm³ changes by 3% without the finest mesh of wavevectors, by relaxation times, and by 4.1% if the second neighbours' own force constants come from the strain alone.", "The pure crystal's own force constants and scattering rates were calculated once beforehand, in 80 core-hours, which the runs below leave out."]}, "run_times": ["r²SCAN relaxation in VASP, 2 runs (64 to 216 atoms): 352 to 565 s each on 32 vCPUs (AMD EPYC, Intel Xeon).", "r²SCAN relaxation in VASP (64 atoms): 49 s on 16 vCPUs (AMD EPYC).", "r²SCAN force constants in VASP (64 atoms): 347 s on 16 vCPUs (AMD EPYC).", "the change in the force constants, and the supercell's stability, 4 runs: 1 to 3 s each on 4 vCPUs (AMD EPYC, Intel Xeon).", "r²SCAN force constants in VASP, 2 runs (216 atoms): 1,084 to 1,169 s each on 32 vCPUs (Intel Xeon).", "the T-matrix, and the Boltzmann equation in phono3py, 3 runs: 276 to 349 s each on 16 vCPUs (AMD EPYC, Intel Xeon).", "the scattering's phase shifts, for any resonances, 3 runs: 89 to 123 s each on 16 vCPUs (AMD EPYC).", "HSE06 relaxation in VASP (64 atoms): 233 s on 16 vCPUs (AMD EPYC).", "HSE06 force constants in VASP (64 atoms): 1,213 s on 16 vCPUs (AMD EPYC).", "PBEsol relaxation in VASP (64 atoms): 49 s on 16 vCPUs (AMD EPYC).", "PBEsol force constants in VASP (64 atoms): 329 s on 16 vCPUs (AMD EPYC)."]}